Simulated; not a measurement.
{"series": "A molecule breaks one of a surface atom's bonds (the etchant: HF; the proton's relay: none; the surface: amorphous SiO₂ with 1.4 free OH per nm²; the site: 2; the atom's end groups at first: F; the kind of bond: one to the solid; the earlier steps' gas: HF)", "what_changes": "the number of earlier steps on that atom", "about": "These values are gathered from the members' own records, and the series may have further members that aren't given here. A pair of members is compared in the methods that have both. The methods disagree on it if two put it in opposite orders, each by more than any stated margin, and it's otherwise too close to tell if one is within that margin. Signs are counted likewise. A percentage is null where the mean size is within the margin. Agreement between methods doesn't show that they're right.", "quantities": [{"quantity": "the barrier from the lowest earlier minimum on the surface to the saddle, in eV", "methods_and_checks": [{"for": ["0, (*O)₃SiF, bond to *O (a back bond)", "2, (*O)SiF₃, bond to *O (a back bond)"], "about": "Plane-wave PAW DFT on slabs in VASP 6.6.1, with no zero-point terms. A learned potential proposed the structures, r²SCAN+rVV10 converged them, and any other method is a single point on those. Where 17 saddles from the same search were set against experiments, mostly for small molecules on silicon and metals, r²SCAN+rVV10's energy from the gas was off by 0.38 eV on average (70% of their mean size), and too low in 16. Against seven measured activation energies of eliminations from silanes, halodisilanes and germanes in the gas, r²SCAN+rVV10 with zero-point terms was off by 0.18 eV on average (8%), and missed our mark on the changes between like reactions (0.28 eV off, or about 100% of their mean size). On those molecules ωB97M-V (7%) and CCSD(T) (5%) met our marks. The highest step of one atom's removal didn't predict the measured activation energies of eight whole etches of Si and SiO₂, and missed our mark. Three of those, all by halogens or their atoms, had a stage for which no path to a stable product was found, and the other five were off by 0.8 eV on average (about 80%). These checks, and any counts of repeated searches, are from calculations in our DFT code, another code. The quickest 26 of 28 steps that were searched afresh in both codes had the same sort of outcome, though in one a search found only a part of the path. Their r²SCAN+rVV10 barriers and other energies differed by a mean 0.018 eV (under 2%), and by at most 0.05 eV but for two reaction energies (0.13 and 0.28 eV), whose searches probably found different products. The other 2 weren't compared. RPBE has no dispersion term, so can put a state that dispersion binds, as it does a large adsorbed molecule, far too high. The methods' agreement is therefore also counted without it. A value “on a cluster” is a hybrid's on the slab, corrected to the named method on a cluster that is cut from it, and so isn't independent of that hybrid's."}, {"for": ["1, (*O)₂SiF₂, bond to *O (a back bond)"], "about": "Plane-wave PAW DFT on slabs in VASP 6.6.1, with no zero-point terms. A learned potential proposed the structures, r²SCAN+rVV10 converged them, and any other method is a single point on those. Where 17 saddles from the same search were set against experiments, mostly for small molecules on silicon and metals, r²SCAN+rVV10's energy from the gas was off by 0.38 eV on average (70% of their mean size), and too low in 16. Against seven measured activation energies of eliminations from silanes, halodisilanes and germanes in the gas, r²SCAN+rVV10 with zero-point terms was off by 0.18 eV on average (8%), and missed our mark on the changes between like reactions (0.28 eV off, or about 100% of their mean size). On those molecules ωB97M-V (7%) and CCSD(T) (5%) met our marks. The highest step of one atom's removal didn't predict the measured activation energies of eight whole etches of Si and SiO₂, and missed our mark. Three of those, all by halogens or their atoms, had a stage for which no path to a stable product was found, and the other five were off by 0.8 eV on average (about 80%). These checks, and any counts of repeated searches, are from calculations in our DFT code, another code. The quickest 26 of 28 steps that were searched afresh in both codes had the same sort of outcome, though in one a search found only a part of the path. Their r²SCAN+rVV10 barriers and other energies differed by a mean 0.018 eV (under 2%), and by at most 0.05 eV but for two reaction energies (0.13 and 0.28 eV), whose searches probably found different products. The other 2 weren't compared. RPBE has no dispersion term, so can put a state that dispersion binds, as it does a large adsorbed molecule, far too high. The methods' agreement is therefore also counted without it."}]}, {"quantity": "the largest rise on the whole way from the reactants to the products, any desorption included, in eV", "methods_and_checks": [{"for": ["0, (*O)₃SiF, bond to *O (a back bond)", "2, (*O)SiF₃, bond to *O (a back bond)"], "about": "Plane-wave PAW DFT on slabs in VASP 6.6.1, with no zero-point terms. A learned potential proposed the structures, r²SCAN+rVV10 converged them, and any other method is a single point on those. Where 17 saddles from the same search were set against experiments, mostly for small molecules on silicon and metals, r²SCAN+rVV10's energy from the gas was off by 0.38 eV on average (70% of their mean size), and too low in 16. Against seven measured activation energies of eliminations from silanes, halodisilanes and germanes in the gas, r²SCAN+rVV10 with zero-point terms was off by 0.18 eV on average (8%), and missed our mark on the changes between like reactions (0.28 eV off, or about 100% of their mean size). On those molecules ωB97M-V (7%) and CCSD(T) (5%) met our marks. The highest step of one atom's removal didn't predict the measured activation energies of eight whole etches of Si and SiO₂, and missed our mark. Three of those, all by halogens or their atoms, had a stage for which no path to a stable product was found, and the other five were off by 0.8 eV on average (about 80%). These checks, and any counts of repeated searches, are from calculations in our DFT code, another code. The quickest 26 of 28 steps that were searched afresh in both codes had the same sort of outcome, though in one a search found only a part of the path. Their r²SCAN+rVV10 barriers and other energies differed by a mean 0.018 eV (under 2%), and by at most 0.05 eV but for two reaction energies (0.13 and 0.28 eV), whose searches probably found different products. The other 2 weren't compared. RPBE has no dispersion term, so can put a state that dispersion binds, as it does a large adsorbed molecule, far too high. The methods' agreement is therefore also counted without it. A value “on a cluster” is a hybrid's on the slab, corrected to the named method on a cluster that is cut from it, and so isn't independent of that hybrid's."}, {"for": ["1, (*O)₂SiF₂, bond to *O (a back bond)"], "about": "Plane-wave PAW DFT on slabs in VASP 6.6.1, with no zero-point terms. A learned potential proposed the structures, r²SCAN+rVV10 converged them, and any other method is a single point on those. Where 17 saddles from the same search were set against experiments, mostly for small molecules on silicon and metals, r²SCAN+rVV10's energy from the gas was off by 0.38 eV on average (70% of their mean size), and too low in 16. Against seven measured activation energies of eliminations from silanes, halodisilanes and germanes in the gas, r²SCAN+rVV10 with zero-point terms was off by 0.18 eV on average (8%), and missed our mark on the changes between like reactions (0.28 eV off, or about 100% of their mean size). On those molecules ωB97M-V (7%) and CCSD(T) (5%) met our marks. The highest step of one atom's removal didn't predict the measured activation energies of eight whole etches of Si and SiO₂, and missed our mark. Three of those, all by halogens or their atoms, had a stage for which no path to a stable product was found, and the other five were off by 0.8 eV on average (about 80%). These checks, and any counts of repeated searches, are from calculations in our DFT code, another code. The quickest 26 of 28 steps that were searched afresh in both codes had the same sort of outcome, though in one a search found only a part of the path. Their r²SCAN+rVV10 barriers and other energies differed by a mean 0.018 eV (under 2%), and by at most 0.05 eV but for two reaction energies (0.13 and 0.28 eV), whose searches probably found different products. The other 2 weren't compared. RPBE has no dispersion term, so can put a state that dispersion binds, as it does a large adsorbed molecule, far too high. The methods' agreement is therefore also counted without it."}]}, {"quantity": "the saddle's energy from the gas, in eV", "methods_and_checks": [{"for": ["0, (*O)₃SiF, bond to *O (a back bond)", "2, (*O)SiF₃, bond to *O (a back bond)"], "about": "Plane-wave PAW DFT on slabs in VASP 6.6.1, with no zero-point terms. A learned potential proposed the structures, r²SCAN+rVV10 converged them, and any other method is a single point on those. Where 17 saddles from the same search were set against experiments, mostly for small molecules on silicon and metals, r²SCAN+rVV10's energy from the gas was off by 0.38 eV on average (70% of their mean size), and too low in 16. Against seven measured activation energies of eliminations from silanes, halodisilanes and germanes in the gas, r²SCAN+rVV10 with zero-point terms was off by 0.18 eV on average (8%), and missed our mark on the changes between like reactions (0.28 eV off, or about 100% of their mean size). On those molecules ωB97M-V (7%) and CCSD(T) (5%) met our marks. The highest step of one atom's removal didn't predict the measured activation energies of eight whole etches of Si and SiO₂, and missed our mark. Three of those, all by halogens or their atoms, had a stage for which no path to a stable product was found, and the other five were off by 0.8 eV on average (about 80%). These checks, and any counts of repeated searches, are from calculations in our DFT code, another code. The quickest 26 of 28 steps that were searched afresh in both codes had the same sort of outcome, though in one a search found only a part of the path. Their r²SCAN+rVV10 barriers and other energies differed by a mean 0.018 eV (under 2%), and by at most 0.05 eV but for two reaction energies (0.13 and 0.28 eV), whose searches probably found different products. The other 2 weren't compared. RPBE has no dispersion term, so can put a state that dispersion binds, as it does a large adsorbed molecule, far too high. The methods' agreement is therefore also counted without it. A value “on a cluster” is a hybrid's on the slab, corrected to the named method on a cluster that is cut from it, and so isn't independent of that hybrid's."}, {"for": ["1, (*O)₂SiF₂, bond to *O (a back bond)"], "about": "Plane-wave PAW DFT on slabs in VASP 6.6.1, with no zero-point terms. A learned potential proposed the structures, r²SCAN+rVV10 converged them, and any other method is a single point on those. Where 17 saddles from the same search were set against experiments, mostly for small molecules on silicon and metals, r²SCAN+rVV10's energy from the gas was off by 0.38 eV on average (70% of their mean size), and too low in 16. Against seven measured activation energies of eliminations from silanes, halodisilanes and germanes in the gas, r²SCAN+rVV10 with zero-point terms was off by 0.18 eV on average (8%), and missed our mark on the changes between like reactions (0.28 eV off, or about 100% of their mean size). On those molecules ωB97M-V (7%) and CCSD(T) (5%) met our marks. The highest step of one atom's removal didn't predict the measured activation energies of eight whole etches of Si and SiO₂, and missed our mark. Three of those, all by halogens or their atoms, had a stage for which no path to a stable product was found, and the other five were off by 0.8 eV on average (about 80%). These checks, and any counts of repeated searches, are from calculations in our DFT code, another code. The quickest 26 of 28 steps that were searched afresh in both codes had the same sort of outcome, though in one a search found only a part of the path. Their r²SCAN+rVV10 barriers and other energies differed by a mean 0.018 eV (under 2%), and by at most 0.05 eV but for two reaction energies (0.13 and 0.28 eV), whose searches probably found different products. The other 2 weren't compared. RPBE has no dispersion term, so can put a state that dispersion binds, as it does a large adsorbed molecule, far too high. The methods' agreement is therefore also counted without it."}], "agreement": {"margin": 0.03, "all methods but RPBE and ωB97M-V on a cluster": {"on_each_pair's_order": {"agree": 3, "disagree": 0}}, "all methods": {"on_each_pair's_order": {"agree": 3, "disagree": 0}}, "HSE06-D3(BJ) against r²SCAN+rVV10": {"on_each_pair's_order": {"agree": 3, "disagree": 0}, "mean_difference": 0.163, "mean_absolute_difference_as_percent_of_the_mean_size": 30.1}, "rev-vdW-DF2 against r²SCAN+rVV10": {"on_each_pair's_order": {"agree": 3, "disagree": 0}, "mean_difference": 0.0367, "mean_absolute_difference_as_percent_of_the_mean_size": 6.7}, "RPBE against r²SCAN+rVV10": {"on_each_pair's_order": {"agree": 3, "disagree": 0}, "mean_difference": 0.503, "mean_absolute_difference_as_percent_of_the_mean_size": 92.6}, "ωB97M-V on a cluster against r²SCAN+rVV10": {"on_each_pair's_order": {"agree": 1, "disagree": 0}, "mean_difference": 0.185, "mean_absolute_difference_as_percent_of_the_mean_size": 31.1}}}, {"quantity": "the adsorption energy, in eV"}, {"quantity": "the reaction energy, in eV", "methods_and_checks": [{"for": ["0, (*O)₃SiF, bond to *O (a back bond)", "2, (*O)SiF₃, bond to *O (a back bond)"], "about": "Plane-wave PAW DFT on slabs in VASP 6.6.1, with no zero-point terms. A learned potential proposed the structures, r²SCAN+rVV10 converged them, and any other method is a single point on those. Where 17 saddles from the same search were set against experiments, mostly for small molecules on silicon and metals, r²SCAN+rVV10's energy from the gas was off by 0.38 eV on average (70% of their mean size), and too low in 16. Against seven measured activation energies of eliminations from silanes, halodisilanes and germanes in the gas, r²SCAN+rVV10 with zero-point terms was off by 0.18 eV on average (8%), and missed our mark on the changes between like reactions (0.28 eV off, or about 100% of their mean size). On those molecules ωB97M-V (7%) and CCSD(T) (5%) met our marks. The highest step of one atom's removal didn't predict the measured activation energies of eight whole etches of Si and SiO₂, and missed our mark. Three of those, all by halogens or their atoms, had a stage for which no path to a stable product was found, and the other five were off by 0.8 eV on average (about 80%). These checks, and any counts of repeated searches, are from calculations in our DFT code, another code. The quickest 26 of 28 steps that were searched afresh in both codes had the same sort of outcome, though in one a search found only a part of the path. Their r²SCAN+rVV10 barriers and other energies differed by a mean 0.018 eV (under 2%), and by at most 0.05 eV but for two reaction energies (0.13 and 0.28 eV), whose searches probably found different products. The other 2 weren't compared. RPBE has no dispersion term, so can put a state that dispersion binds, as it does a large adsorbed molecule, far too high. The methods' agreement is therefore also counted without it. A value “on a cluster” is a hybrid's on the slab, corrected to the named method on a cluster that is cut from it, and so isn't independent of that hybrid's."}, {"for": ["1, (*O)₂SiF₂, bond to *O (a back bond)"], "about": "Plane-wave PAW DFT on slabs in VASP 6.6.1, with no zero-point terms. A learned potential proposed the structures, r²SCAN+rVV10 converged them, and any other method is a single point on those. Where 17 saddles from the same search were set against experiments, mostly for small molecules on silicon and metals, r²SCAN+rVV10's energy from the gas was off by 0.38 eV on average (70% of their mean size), and too low in 16. Against seven measured activation energies of eliminations from silanes, halodisilanes and germanes in the gas, r²SCAN+rVV10 with zero-point terms was off by 0.18 eV on average (8%), and missed our mark on the changes between like reactions (0.28 eV off, or about 100% of their mean size). On those molecules ωB97M-V (7%) and CCSD(T) (5%) met our marks. The highest step of one atom's removal didn't predict the measured activation energies of eight whole etches of Si and SiO₂, and missed our mark. Three of those, all by halogens or their atoms, had a stage for which no path to a stable product was found, and the other five were off by 0.8 eV on average (about 80%). These checks, and any counts of repeated searches, are from calculations in our DFT code, another code. The quickest 26 of 28 steps that were searched afresh in both codes had the same sort of outcome, though in one a search found only a part of the path. Their r²SCAN+rVV10 barriers and other energies differed by a mean 0.018 eV (under 2%), and by at most 0.05 eV but for two reaction energies (0.13 and 0.28 eV), whose searches probably found different products. The other 2 weren't compared. RPBE has no dispersion term, so can put a state that dispersion binds, as it does a large adsorbed molecule, far too high. The methods' agreement is therefore also counted without it."}], "agreement": {"margin": 0.03, "all methods but RPBE and ωB97M-V on a cluster": {"on_each_pair's_order": {"agree": 3, "disagree": 0}}, "all methods": {"on_each_pair's_order": {"agree": 3, "disagree": 0}}, "HSE06-D3(BJ) against r²SCAN+rVV10": {"on_each_pair's_order": {"agree": 3, "disagree": 0}, "mean_difference": 0.08, "mean_absolute_difference_as_percent_of_the_mean_size": 8.4}, "rev-vdW-DF2 against r²SCAN+rVV10": {"on_each_pair's_order": {"agree": 3, "disagree": 0}, "mean_difference": 0.103, "mean_absolute_difference_as_percent_of_the_mean_size": 12.9}, "RPBE against r²SCAN+rVV10": {"on_each_pair's_order": {"agree": 3, "disagree": 0}, "mean_difference": 0.0867, "mean_absolute_difference_as_percent_of_the_mean_size": 35.0}}}]}